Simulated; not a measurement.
{"formula": "Sc2FeRhGa4", "space_group": "Amm2", "property": "relaxed structure and formation energy", "method": {"name": "r²SCAN", "program": "dft", "known_error": "On magnetic metals in our tests, it missed measured formation enthalpies by 0.08 eV per atom and volumes by 2% on average. Its competing phases and elements may have used any of our builds. Put on one zero, their energies agreed within 0.13 meV per atom in nine of ten, but about one magnetic run in fifty ended in another state."}, "notes": ["A learned potential took the relaxation's first steps, and DFT finished it. No distortion of lower symmetry was looked for, except any that an order of spins or orbitals brings, so the crystal may be unstable against one.", "The hull is built from a list of measured and predicted phases of these elements, in the same method. Most of those were relaxed by a learned potential and then loosely by DFT, which in a few left the potential's cell as it was.", "In our tests the cohesive energies of 22 transition metals missed by 0.4 eV per atom on average, and a compound carries its elements' errors in proportion.", "The states at the Fermi level are averaged over about 0.1 eV.", "A label such as Sc1 counts that element's sites, in the structure's order.", "Our list of phases has no other structure of this formula, so none was compared.", "r²SCAN puts the magnetic metals Cr, Fe and Co too low in energy beside many of their compounds, so one that has been made can seem unstable, most of all where that element is among its competing phases. In our tests, the formation energies of CoSb, Co₂P, Zr₂Co, HfCo₂, FeGe, FeSi and Cr₃Si lay about 0.1 to 0.2 eV per atom above measured ones, but those of Pt's alloys with Cr or Fe (CrPt₃, FePt, FePt₃ and Fe₃Pt) lay about as far below.", "r²SCAN can give a metal moments that are too large, or that the real one lacks, and can choose the wrong order."], "caution": "Some of these results are doubtful; see the notes after them.", "values": {"formation_energy_eV_per_atom": -0.602, "energy_above_hull_meV_per_atom": 93, "cohesive_energy_eV_per_atom": 4.29, "band_gap_eV": 0.0, "states_at_fermi_level_per_eV_per_atom": 0.4, "unenhanced_sommerfeld_coefficient_mJ_per_K2_per_mol_of_atoms": 0.95, "density_g_per_cm3": 6.72, "volume_Å3_per_atom": 16.29, "magnetic_order": "antiferromagnetic", "kind_of_order_is_decided_in_this_method": true, "net_moment_μB_per_formula_unit": 0.0, "dimensions_of_bonding": 3, "is_polar": true, "nearest_neighbours_Å": {"Fe–Ga": 2.47, "Ga–Ga": 2.49, "Rh–Ga": 2.52, "Sc–Rh": 2.79, "Sc–Ga": 2.85}, "neighbours": {"Sc1": "10 Ga (4 at 2.85, 2 at 3.10 and 4 at 3.21 Å), 3 Fe (1 at 2.86 and 2 at 2.95 Å), 2 Rh at 3.37 Å and 2 Sc at 3.54 Å", "Sc2": "3 Rh (1 at 2.79 and 2 at 2.99 Å), 10 Ga (4 at 2.88, 2 at 3.13 and 4 at 3.21 Å), 2 Fe at 3.39 Å and 2 Sc at 3.54 Å", "Fe": "6 Ga (2 at 2.47 and 4 at 2.56 Å) and 3 Sc (1 at 2.86 and 2 at 2.95 Å)", "Rh": "6 Ga (2 at 2.52 and 4 at 2.56 Å) and 5 Sc (1 at 2.79, 2 at 2.99 and 2 at 3.37 Å)", "Ga1": "2 Ga at 2.49 and 2.63 Å, 1 Rh at 2.52 Å, 2 Fe at 2.56 Å and 5 Sc (2 at 2.88, 1 at 3.10 and 2 at 3.21 Å)", "Ga2": "1 Fe at 2.47 Å, 2 Ga at 2.55 and 2.63 Å, 2 Rh at 2.56 Å and 5 Sc (2 at 2.85, 1 at 3.13 and 2 at 3.21 Å)"}, "shortest_distances_of_other_pairs_Å": {"Fe–Rh": 3.89}, "lowest_mixture_of_other_formulas": [{"formula": "Sc3RhGa5", "space_group": "P-62m", "share_of_atoms": 0.659, "formation_energy_eV_per_atom": -0.812, "structure_is_by_analogy": true}, {"formula": "Fe3Ga", "space_group": "Pm-3m", "share_of_atoms": 0.167, "formation_energy_eV_per_atom": -0.126, "structure_is_from": "the Materials Project"}, {"formula": "Sc2Rh3Ga9", "space_group": "C2/c", "share_of_atoms": 0.124, "formation_energy_eV_per_atom": -0.7, "structure_is_from": "Alexandria"}, {"formula": "ScRh2Ga", "space_group": "Fm-3m", "share_of_atoms": 0.051, "formation_energy_eV_per_atom": -1.038, "structure_is_from": "the Materials Project"}], "energy_above_that_mixture_meV_per_atom": 93}, "structure": {"cell": {"a": 6.309, "b": 4.194, "c": 9.851}, "sites": [["Sc", "2a", 0, 0, 0], ["Sc", "2b", 0.5, 0, 0.1628], ["Fe", "2a", 0, 0, 0.29], ["Rh", "2b", 0.5, 0, 0.8795], ["Ga", "4c", 0.1973, 0, 0.712], ["Ga", "4c", 0.2979, 0, 0.4533]], "relaxed_in": "r²SCAN", "before_relaxation": {"source": "a calculated one from the Open Quantum Materials Database", "space_group": "Amm2", "cell": {"a": 6.503, "b": 4.149, "c": 9.768}, "sites": [["Sc", "2a", 0, 0, 0], ["Sc", "2b", 0.5, 0, 0.1565], ["Fe", "2a", 0, 0, 0.2836], ["Rh", "2b", 0.5, 0, 0.8743], ["Ga", "4c", 0.1956, 0, 0.7098], ["Ga", "4c", 0.2955, 0, 0.4436]]}}, "notes_on_the_results": {"notes": ["The formation energy is relative to hcp Sc (ferromagnetic in r²SCAN, unlike the real metal; the moments lower that metal by about 40 meV per Sc atom), ferromagnetic bcc Fe, fcc Rh and α-Ga.", "In its magnetic order, a distortion strains the crystal by up to 1.3% and shifts atoms by up to 0.07 Å, which is averaged out in the structure that is given."]}, "run_times": {"relaxation_and_ground_state": ["The learned potential PET-OMat, first guess at the structure, which DFT may not use (8 atoms): 7 s on 4 vCPUs (AMD EPYC).", "r²SCAN single point, 7 runs (8 atoms): from 14 s (240 k-points, light settings) to 35 s (400 k-points, spin-polarised, light settings) on 4 vCPUs (AMD EPYC), summing to 2.6 min.", "r²SCAN single point, 9 runs (spin-polarised): from 15 s (16 atoms, 120 k-points, light settings) to 54 s (32 atoms, 100 k-points, light settings) on 16 vCPUs (AMD EPYC), summing to 3.9 min.", "r²SCAN relaxation, 2 runs (spin-polarised): 27 s (8 atoms, 288 k-points, 6 steps) and 61 s (16 atoms, 144 k-points, 8 steps) on 16 vCPUs (AMD EPYC).", "r²SCAN single point with band energies (16 atoms, 350 k-points, bands at 248 k-points, spin-polarised): 96 s on 16 vCPUs (AMD EPYC).", "Together these used 2.0 vCPU-hours."]}}